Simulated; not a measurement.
{"formula": "MnMoS4", "space_group": "Cmm2", "property": "electric field gradients and quadrupole couplings", "method": {"name": "r²SCAN+rVV10", "program": "dft", "known_error": "In our tests on 74 crystals, none a known magnet or with a U, 83 quadrupole couplings lay typically 10% from the measured ones, but small ones can be far off, and in four salts with nearly degenerate d orbitals Fe's Mössbauer splittings were mostly 1.6 to 3 times too large."}, "notes": ["The gradients are for atoms at rest. Vzz is the tensor's principal value of largest size. A coupling is the size of eQVzz/h, for the isotope's tabulated quadrupole moment Q (Stone, IAEA, INDC(NDS)-0833, 2021). A site's number counts its element's sites in the structure's order.", "The gradients are those of the magnetic state, whose order, uneven filling of the orbitals or slight distortion can give a site a gradient or an asymmetry that the structure's symmetry forbids. Where it makes a site's atoms differ, the largest is given. An NQR line leaves out the hyperfine field of that order, which would split it.", "The remaining notes are on the crystal's structure and ground state.", "r²SCAN+rVV10 can choose the wrong magnetic order, or give one to a crystal that really has none."], "caution": "The crystal's structure or ground state is in some doubt; see the notes after the results.", "structure": {"cell": {"a": 3.231, "b": 12.236, "c": 5.384}, "sites": [["Mn", "2a", 0, 0, 0], ["Mo", "2b", 0, 0.5, 0.4942], ["S", "4e", 0, 0.1227, 0.6728], ["S", "4e", 0, 0.3798, 0.1503]], "relaxed_in": "r²SCAN+rVV10", "starting_structure": "a calculated one from the Open Quantum Materials Database"}, "values": {"sites": {"Mn": {"Vzz_1e21_V_per_m2": -2.55, "asymmetry": 0.17, "Vzz_axis": "along a", "isotope": "55Mn", "quadrupole_coupling_size_MHz": 20.4, "highest_NQR_line_MHz": 6.08}, "Mo": {"Vzz_1e21_V_per_m2": -9.54, "asymmetry": 0.36, "isotope": "95Mo", "quadrupole_coupling_size_MHz": 5.08, "highest_NQR_line_MHz": 1.49}, "S1": {"Vzz_1e21_V_per_m2": -5.09, "asymmetry": 0.78, "isotope": "33S", "quadrupole_coupling_size_MHz": 8.55, "highest_NQR_line_MHz": 4.69}, "S2": {"Vzz_1e21_V_per_m2": -5.03, "asymmetry": 0.02, "isotope": "33S", "quadrupole_coupling_size_MHz": 8.44, "highest_NQR_line_MHz": 4.22}}}, "ground_state": {"method": "r²SCAN+rVV10", "program": "dft", "energy_above_hull_meV_per_atom": 188, "magnetic_order": "antiferromagnetic"}, "notes_on_the_results": {"notes": ["By Löwdin's projections, Mn's d orbitals hold 5.73 electrons, and dxy + dx²−y² − (dxz + dyz)/2 − dz² is −0.13, with z along the axis of Vzz. These counts move charge from anions to cations, so they compare only between sites with like neighbours, and to about 0.03 electron. A positive imbalance makes Vzz more positive, but uneven p orbitals, which aren't counted, often outweigh it.", "The remaining notes are on the crystal's structure and ground state.", "Calculated moments can open a gap as narrow as this crystal's in one that is really a metal, as r²SCAN's do in TaSe₂, though a real gap may also be wider."]}, "run_times": {"this_property": ["r²SCAN+rVV10 single point with electric field gradients (12 atoms, 400 k-points, spin-polarised): 45 s on 16 vCPUs (AMD EPYC).", "r²SCAN+rVV10 single point (12 atoms, 400 k-points, spin-polarised): 54 s on 16 vCPUs (AMD EPYC).", "Together these used 26 vCPU-minutes."]}}